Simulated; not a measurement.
{"formula": "NbPtCuZn", "space_group": "F-43m", "property": "relaxed structure and formation energy", "method": {"name": "r²SCAN", "program": "dft", "known_error": "On alloys and other crystals with few anions or none in our tests, it missed measured formation enthalpies by 0.05 eV per atom and volumes by 1.5% on average. Its competing phases and elements may have used any of our builds. Put on one zero, their energies agreed within 0.13 meV per atom in nine of ten, but about one magnetic run in fifty ended in another state."}, "notes": ["A learned potential took the relaxation's first steps, and DFT finished it. No distortion of lower symmetry was looked for, except any that an order of spins or orbitals brings, so the crystal may be unstable against one.", "The values with spin–orbit coupling rest on a further run, with no atom moved. All the others leave it out.", "The hull is built from a list of measured and predicted phases of these elements, in the same method. Most of those were relaxed by a learned potential and then loosely by DFT, which in a few left the potential's cell as it was.", "In our tests the cohesive energies of 22 transition metals missed by 0.4 eV per atom on average, and a compound carries its elements' errors in proportion.", "The states at the Fermi level are averaged over about 0.1 eV.", "The formation energy is relative to bcc Nb, fcc Pt, fcc Cu and hcp Zn.", "Our list of phases has no other structure of this formula, so none was compared."], "values": {"formation_energy_eV_per_atom": -0.36, "energy_above_hull_meV_per_atom": 82, "cohesive_energy_eV_per_atom": 4.73, "band_gap_eV": 0.0, "states_at_fermi_level_per_eV_per_atom": 0.21, "unenhanced_sommerfeld_coefficient_mJ_per_K2_per_mol_of_atoms": 0.49, "density_g_per_cm3": 11.75, "volume_Å3_per_atom": 14.73, "magnetic_order": "none", "formation_energy_with_spin_orbit_eV_per_atom": -0.357, "band_gap_with_spin_orbit_eV": 0.0, "states_at_fermi_level_with_spin_orbit_per_eV_per_atom": 0.2, "dimensions_of_bonding": 3, "is_polar": false, "nearest_neighbours_Å": {"Nb–Cu": 2.67, "Nb–Pt": 2.67, "Pt–Zn": 2.67}, "neighbours": {"Nb": "4 Pt at 2.67 Å, 4 Cu at 2.67 Å and 6 Zn at 3.09 Å", "Pt": "4 Zn at 2.67 Å, 4 Nb at 2.67 Å and 6 Cu at 3.09 Å", "Cu": "4 Nb at 2.67 Å, 4 Zn at 2.67 Å and 6 Pt at 3.09 Å", "Zn": "4 Pt at 2.67 Å, 4 Cu at 2.67 Å and 6 Nb at 3.09 Å"}, "lowest_mixture_of_other_formulas": [{"formula": "NbPtZn", "space_group": "P6_3/mmc", "share_of_atoms": 0.75, "formation_energy_eV_per_atom": -0.589, "structure_is_by_analogy": true}, {"formula": "Cu", "share_of_atoms": 0.25}], "energy_above_that_mixture_meV_per_atom": 82}, "structure": {"cell": {"a": 6.177}, "sites": [["Nb", "4a", 0, 0, 0], ["Pt", "4c", 0.25, 0.25, 0.25], ["Cu", "4d", 0.75, 0.75, 0.75], ["Zn", "4b", 0.5, 0.5, 0.5]], "relaxed_in": "r²SCAN", "before_relaxation": {"source": "a calculated one from the Open Quantum Materials Database", "space_group": "F-43m", "cell": {"a": 6.224}, "sites": [["Nb", "4a", 0, 0, 0], ["Pt", "4c", 0.25, 0.25, 0.25], ["Cu", "4d", 0.75, 0.75, 0.75], ["Zn", "4b", 0.5, 0.5, 0.5]]}}, "notes_on_the_results": {"notes": ["No lower state came from starting with parallel spins.", "It has no gap, as the valence and conduction bands overlap, by at least 0.28 eV.", "With spin–orbit coupling it has no gap, as the valence and conduction bands overlap by at least 0.20 eV. Without it there is none, as they overlap by at least 0.28 eV. The two overlaps come from different k-points, so a change in them needn't all be the coupling's."]}, "run_times": {"relaxation_and_ground_state": ["The learned potential PET-MAD, first guess at the structure, which DFT may not use (4 atoms): 14 s on 4 vCPUs (AMD EPYC).", "r²SCAN single point, 4 runs (4 atoms): from 5 s (8×8×8 k-mesh, light settings) to 8 s (8×8×8 k-mesh, spin-polarised, light settings) on 4 vCPUs (AMD EPYC), summing to 28 s.", "r²SCAN relaxation, 2 runs (4 atoms): 9 s (9×9×9 k-mesh, 5 steps) and 16 s (15×15×15 k-mesh, 3 steps) on 4 vCPUs (AMD EPYC).", "r²SCAN single point with band energies, 4 runs (4 atoms, 9×9×9 k-mesh): from 4 s (bands at 6 k-points) to 16 s (bands at 377 k-points) on 4 vCPUs (AMD EPYC), summing to 38 s.", "r²SCAN single point with density of states (4 atoms, 13×13×13 k-mesh): 13 s on 4 vCPUs (AMD EPYC).", "r²SCAN+SOC single point with density of states (4 atoms, 13×13×13 k-mesh): 12 s on 16 vCPUs (AMD EPYC).", "r²SCAN+SOC single point with band energies (4 atoms, 13×13×13 k-mesh, bands at 10 k-points): 20 s on 4 vCPUs (AMD EPYC).", "Together these used 12 vCPU-minutes."]}}